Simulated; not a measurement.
{"formula": "CdZnSi2As4", "space_group": "I-4", "property": "refractive index and optical absorption", "method": {"name": "r²SCAN by independent particles, moved to HSE06's gap, without excitons, local fields, phonons or spin–orbit coupling", "program": "dft", "known_error": "In our tests on 54 crystals with direct gaps over 1.2 eV, it missed the refractive index measured below the gap by 3% on average, while Abbe numbers were about a quarter too high, and absorption near the edge was often only half the measured."}, "notes": ["The onsets share the error of HSE06's gap. In our tests on 150 semiconductors to which it gave 1 to 4 eV, HSE06 missed the measured gap by 0.3 eV on average, and was up to about 1 eV too narrow in ionic ones.", "The remaining notes are on the crystal's structure and ground state.", "The gap in r²SCAN is typically 20 to 30% too narrow, by our tests."], "caution": "Some of these results are doubtful; see the notes after them.", "values": {"refractive_index_at_long_wavelengths": 3.24, "electronic_permittivity": 10.5, "refractive_index_at_589_nm": 3.85, "refractive_index_at_589_nm_by_polarisation": {"across c": 3.83, "along c": 3.9}, "birefringence_at_long_wavelengths": 0.009, "birefringence_at_589_nm": 0.071, "abbe_number": null, "onset_of_direct_absorption_at_1_per_μm_eV": 1.83, "onset_above_band_gap_eV": 0.14, "onset_of_direct_absorption_at_10_per_μm_eV": 2.55, "direct_absorption_at_589_nm_per_μm": 2.9, "efficiency_of_an_ideal_solar_cell_0.5_μm_thick_by_direct_absorption_percent": 24.5}, "structure": {"cell": {"a": 5.753, "c": 10.969}, "sites": [["Cd", "2a", 0, 0, 0], ["Zn", "2c", 0, 0.5, 0.25], ["Si", "2b", 0, 0, 0.5], ["Si", "2d", 0, 0.5, 0.75], ["As", "8g", 0.2232, 0.2391, 0.63]], "relaxed_in": "r²SCAN", "starting_structure": "a calculated one from the Open Quantum Materials Database"}, "ground_state": {"method": "r²SCAN", "program": "dft", "energy_above_hull_meV_per_atom": 12, "magnetic_order": "none"}, "notes_on_the_results": {"notes": ["Every transition is moved up by 0.39 eV, which makes the least direct gap 1.69 eV, as in HSE06. That is also its band gap.", "The transition across r²SCAN's least direct gap, at Γ, is allowed: its Kane energy 2|p|²/m is 4.5 eV, as a mean over polarisations (0.00 across c and 14 along c). Another strong transition lies only 0.12 eV higher, and isn't counted.", "Some polarisation reaches 1 per μm at 1.73 eV, and at 1.86 eV all of them do, a spread of 0.12 eV. By axis, it is first reached at 1.86 eV across c and 1.73 eV along c.", "Up to 9 eV, the mean ε₂, smoothed, has a peak of 19 at 4.3 eV.", "Light of 589 nm lies above the direct gap, so the index there is the real part of a complex one, which we haven't tested and which can change fast with the wavelength. The mean index rises by 0.6253 from 656 to 486 nm, for an Abbe number of 4.6, which doesn't count, since the crystal absorbs at or near those wavelengths.", "Sunlight (AM1.5G) offers 22.7 mA/cm² above the band gap of 1.69 eV, of which a film 500 nm thick on a mirror, with no reflection at its front, absorbs 19.2. With only the radiative loss of a perfect absorber with that gap, a film's efficiency would be 24.5%.", "Spin–orbit coupling, which is left out, narrows the band gap by 0.06 eV, and may move the onsets by as much."]}, "run_times": {"this_property": ["HSE06 single point with band energies (8 atoms, 75 k-points, bands at 4 k-points): 75 s on 16 vCPUs (Intel Xeon).", "r²SCAN single point with independent-particle optics, 2 runs (8 atoms, 5×5×5 k-mesh): 10 s (1 k-point for the optics, 13 empty bands) and 2.7 min (35 empty bands) on 4 vCPUs (AMD EPYC).", "Together these used 31 vCPU-minutes."]}}